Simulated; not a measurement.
{"formula": "GaAlN2", "space_group": "P3m1", "property": "surface energy and band edges", "of": {"face": "(1 0 -1 0)", "terminations": ["GaN, with AlN at 0.91 Å beneath it as cut", "AlN, with GaN at 0.91 Å beneath it as cut"]}, "method": {"name": "r²SCAN on a slab, with HSE06 for the band edges that are marked so", "program": "dft", "known_error": "In our tests on ten faces, ionisation energies were on average 0.4 eV off in HSE06 and 0.8 in r²SCAN, and up to 1.1 and 1.7 too low (MgO), and seven faces' affinities 0.3 and 0.4 eV off on average, and up to 0.9 and 1.2; the surface energy is untested."}, "notes": ["The band edges are the crystal's own, and leave out the face's states in the gap, which either side may hold.", "The cut breaks 6.2 Al–N (1.90 Å) and 6.2 Ga–N (1.93 Å) bonds per nm², for the two new faces together.", "The slab's two sides differ, so its energy and stress are their means, and any pair of numbers is in the order of the terminations.", "The slab is bare and stoichiometric. A learned potential (PET-OMat) chose its cut and starting positions, from which r²SCAN relaxed it, with its middle held. A reconstruction may have been missed.", "The remaining notes are on the crystal's structure and ground state.", "The gap in r²SCAN is typically 20 to 30% too narrow, by our tests."], "values": {"mean_surface_energy_J_per_m2": 2.11, "ionisation_energy_eV": [6.06, 6.03], "electron_affinity_eV": [2.67, 2.63], "ionisation_energy_hse06_eV": [6.45, 6.53], "electron_affinity_hse06_eV": [2.24, 2.31], "filled_surface_states_above_valence_top_eV": 0.27, "empty_surface_states_below_conduction_bottom_eV": 0.5, "mean_tensile_surface_stress_averaged_over_directions_N_per_m": -1.7, "outer_atoms_move_out_from_slab_middle_A": [{"Ga": -0.24, "N": -0.11}, {"Al": -0.29, "N": 0.02}]}, "structure": {"cell": {"a": 3.143, "c": 5.093}, "sites": [["Ga", "1a", 0, 0, 0], ["Al", "1b", "1/3", "2/3", 0.498], ["N", "1a", 0, 0, 0.3851], ["N", "1b", "1/3", "2/3", 0.8698]], "relaxed_in": "r²SCAN", "starting_structure": "a calculated one from the Materials Project", "slab": {"atoms": 32, "thickness_A": 21.8, "surface_cell": {"a": 3.14, "b": 5.09, "gamma": 90.0}}}, "ground_state": {"method": "r²SCAN", "program": "dft", "energy_above_hull_meV_per_atom": 8, "magnetic_order": "none"}, "run_times": {"this_property": ["The learned potential PET-OMat, first guess at the structure, which DFT may not use (4 atoms): 18 s on 4 vCPUs (Intel Xeon).", "The learned potential PET-OMat, screening and relaxations of candidate slabs, 4 runs (at most 128 atoms): from 28 s (1 face) to 3.0 min (12 faces) on 16 vCPUs (AMD EPYC), summing to 5.3 min.", "r²SCAN single point, 13 runs: from 3 s (4 atoms, 256 k-points) to 50 s (4 atoms, 4,860 k-points) on 4 vCPUs, summing to 4.5 min.", "r²SCAN single point, 7 runs (cell with vacuum): from 11 s (16 atoms, 324 k-points) to 6.3 min (40 atoms, 180 k-points) on 16 vCPUs, summing to 11 min.", "r²SCAN relaxation in a fixed cell, 2 runs (cell with vacuum, 5 steps): 38 s (24 atoms, 24 k-points) and 38 s (28 atoms, 12 k-points) on 4 vCPUs (Intel Xeon).", "r²SCAN relaxation in a fixed cell, 5 runs (cell with vacuum): from 18 s (44 atoms, 12 k-points, 4 steps) to 1.8 min (40 atoms, 84 k-points, 7 steps) on 16 vCPUs (AMD EPYC), summing to 3.4 min.", "r²SCAN single point with band energies, 2 runs (cell with vacuum): 32 s (32 atoms, 28 k-points, bands at 37 k-points) and 48 s (44 atoms, 16 k-points, bands at 38 k-points) on 16 vCPUs (AMD EPYC).", "r²SCAN single point with band energies, 2 runs (4 atoms, bands at 1 k-point): 4 s (144 k-points) and 4 s (196 k-points) on 4 vCPUs (AMD EPYC).", "HSE06 single point (4 atoms, 144 k-points): 5 s on 16 vCPUs (Intel Xeon).", "HSE06 single point, 3 runs (cell with vacuum): from 65 s (24 atoms, 12 k-points) to 8.5 min (28 atoms, 28 k-points) on 16 vCPUs (AMD EPYC), summing to 11 min.", "Together these used 9.1 vCPU-hours.", "These runs were for 4 cuts of its faces together."]}}